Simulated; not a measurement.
{"formula": "SrLaNiRuO6", "space_group": "Pc", "property": "phonon spectrum", "method": {"name": "harmonic phonons by finite displacements in r²SCAN+U", "program": "The DFT code for the forces and phonopy 4.13 for the interpolation, with our own scripts for the force constants and sums", "known_error": "In our tests of r²SCAN on magnetic insulators, mostly with a U, the highest optical frequency at Γ, without any longitudinal shift, was typically 1% from the measured one and at worst 35% (17 crystals), and the entropy, which lacks the spins' part, up to 22% too low (4)."}, "notes": ["The force constants are from frozen waves at 8 distinct wavevectors, on a superlattice that is at least 11 Å across.", "The LO–TO splitting is from Born charges and ε∞ found by perturbation theory with PBEsol+U, on the crystal as relaxed in PBEsol+U, with a U of 6.2 eV on Ni and 3.5 eV on Ru, so the longitudinal modes and the highest frequency are less sure than the rest.", "The optical frequencies at Γ are without the shift of the longitudinal modes.", "The sums over the modes are given whether or not the crystal survives to each temperature, and leave out anharmonicity, thermal expansion and the spins' part.", "An instability between the calculated wavevectors could be missed, as could a weak one to a uniform strain.", "The Debye temperature is that of a Debye spectrum with the same mean frequency, and can lie far from the usual one, which rests on the sound waves.", "The dispersion's lines are in the reciprocal axes of the conventional cell, and run from Γ up to the wave that doubles the primitive cell. A point with * is interpolated, which is least sure for the lowest branches, and can make a real mode imaginary. At ζ = 0 the longitudinal modes have their shift for that direction.", "Wavevectors q are in the reciprocal axes of the conventional cell.", "The remaining notes are on the crystal's structure and ground state.", "r²SCAN+U can choose the wrong magnetic order, or give one to a crystal that really has none."], "caution": "The crystal's structure or ground state is in some doubt; see the notes after the results.", "values": {"has_imaginary_modes": false, "highest_frequency_cm-1": 716, "optical_frequencies_at_gamma_cm-1": [87, 90, 98, 115, 120, 127, 137, 138, 144, 149, 151, 154, 158, 162, 164, 176, 177, 185, 229, 231, 237, 249, 250, 251, 254, 266, 281, 293, 297, 301, 312, 321, 342, 344, 354, 361, 377, 384, 392, 400, 403, 408, 411, 435, 468, 544, 547, 552, 555, 558, 566, 568, 575, 587, 660, 691, 714], "highest_longitudinal_frequency_at_gamma_cm-1": 715, "frequencies_at_zone_boundary_cm-1": {"q = (0, 0, 1/2)": [64, 64, 67, 67, 111, 111, 118, 118, 123, 123, 133, 133, 144, 144, 160, 160, 177, 177, 186, 186, 201, 201, 232, 232, 249, 249, 255, 255, 275, 275, 296, 296, 300, 300, 336, 336, 351, 351, 375, 375, 391, 391, 406, 406, 426, 426, 455, 455, 548, 548, 556, 556, 562, 562, 576, 576, 677, 677, 708, 708], "q = (1/2, 1/2, 1/2)": [73, 73, 83, 83, 96, 96, 116, 116, 119, 119, 132, 132, 153, 153, 158, 158, 184, 184, 198, 198, 225, 225, 232, 232, 239, 239, 251, 251, 291, 291, 298, 298, 320, 320, 328, 328, 354, 354, 363, 363, 382, 382, 403, 403, 438, 438, 468, 468, 547, 547, 562, 562, 567, 567, 588, 588, 656, 656, 693, 693], "q = (1/2, 0, 0)": [76, 86, 86, 89, 95, 99, 104, 111, 119, 120, 123, 130, 164, 171, 174, 184, 184, 188, 188, 203, 210, 213, 216, 224, 226, 232, 251, 251, 259, 266, 296, 297, 306, 319, 322, 339, 355, 355, 366, 379, 382, 386, 395, 398, 447, 447, 473, 479, 517, 524, 527, 527, 573, 578, 582, 585, 700, 702, 707, 709], "q = (1/2, 0, 1/2)": [76, 76, 85, 85, 96, 96, 110, 110, 123, 123, 137, 137, 156, 156, 176, 176, 179, 179, 197, 197, 199, 199, 220, 220, 235, 235, 248, 248, 282, 282, 291, 291, 306, 306, 334, 334, 358, 358, 372, 372, 383, 383, 398, 398, 444, 444, 473, 473, 520, 520, 560, 560, 569, 569, 578, 578, 689, 689, 705, 705], "q = (1/2, 1/2, 0)": [78, 82, 86, 88, 91, 92, 106, 108, 117, 119, 130, 135, 166, 168, 171, 172, 194, 194, 202, 204, 205, 210, 227, 230, 237, 238, 247, 247, 277, 281, 311, 314, 317, 319, 329, 333, 343, 346, 371, 371, 384, 388, 393, 402, 436, 439, 467, 469, 531, 537, 564, 569, 573, 577, 580, 583, 675, 677, 690, 692], "q = (0, 1/2, 0)": [80, 82, 82, 85, 91, 99, 112, 113, 121, 123, 133, 133, 153, 155, 183, 185, 187, 189, 192, 198, 200, 203, 227, 231, 237, 239, 257, 260, 272, 276, 289, 290, 319, 327, 334, 335, 345, 356, 374, 386, 392, 393, 397, 399, 406, 441, 447, 467, 526, 527, 550, 555, 570, 571, 584, 586, 684, 684, 701, 704], "q = (0, 1/2, 1/2)": [81, 81, 86, 86, 91, 91, 108, 108, 118, 118, 133, 133, 172, 172, 183, 183, 190, 190, 201, 201, 211, 211, 224, 224, 233, 233, 251, 251, 276, 276, 290, 290, 311, 311, 336, 336, 362, 362, 373, 373, 389, 389, 395, 395, 430, 430, 464, 464, 519, 519, 527, 527, 580, 580, 586, 586, 696, 696, 708, 708]}, "dispersion_cm-1": {"(ζ, 0, 0)": {"ζ = 0": [0, 0, 0, 87, 90, 98, 115, 120, 128, 137, 140, 143, 150, 151, 154, 159, 164, 174, 176, 179, 185, 229, 232, 237, 249, 251, 254, 265, 279, 281, 293, 297, 302, 313, 321, 342, 345, 354, 361, 382, 392, 399, 403, 406, 411, 435, 451, 468, 544, 547, 552, 555, 558, 568, 570, 587, 660, 678, 691, 715], "ζ = 1/4*": [58, 63, 79, 86, 102, 105, 111, 116, 126, 129, 134, 136, 153, 158, 160, 166, 168, 172, 179, 186, 201, 216, 220, 232, 243, 245, 252, 265, 273, 275, 294, 294, 306, 309, 328, 339, 344, 355, 373, 381, 381, 388, 402, 403, 434, 439, 467, 468, 528, 531, 543, 559, 567, 572, 573, 579, 685, 687, 697, 716], "ζ = 1/2": [76, 86, 86, 89, 95, 99, 104, 111, 119, 120, 123, 130, 164, 171, 174, 184, 184, 188, 188, 203, 210, 213, 216, 224, 226, 232, 251, 251, 259, 266, 296, 297, 306, 319, 322, 339, 355, 355, 366, 379, 382, 386, 395, 398, 447, 447, 473, 479, 517, 524, 527, 527, 573, 578, 582, 585, 700, 702, 707, 709]}, "(0, ζ, 0)": {"ζ = 0": [0, 0, 0, 87, 90, 98, 115, 121, 127, 138, 140, 144, 149, 154, 157, 158, 162, 175, 177, 177, 185, 230, 231, 237, 250, 250, 254, 265, 274, 283, 293, 297, 301, 312, 321, 344, 344, 361, 377, 384, 384, 400, 401, 408, 411, 414, 442, 469, 544, 547, 552, 555, 566, 568, 575, 587, 660, 672, 691, 714], "ζ = 1/4*": [47, 49, 69, 92, 96, 99, 108, 117, 126, 129, 132, 137, 155, 161, 165, 171, 174, 177, 183, 186, 192, 215, 229, 238, 241, 252, 256, 264, 269, 282, 285, 300, 307, 321, 327, 336, 348, 359, 376, 384, 389, 391, 402, 404, 408, 431, 443, 468, 534, 535, 550, 555, 567, 574, 580, 587, 673, 677, 690, 714], "ζ = 1/2": [80, 82, 82, 85, 91, 99, 112, 113, 121, 123, 133, 133, 153, 155, 183, 185, 187, 189, 192, 198, 200, 203, 227, 231, 237, 239, 257, 260, 272, 276, 289, 290, 319, 327, 334, 335, 345, 356, 374, 386, 392, 393, 397, 399, 406, 441, 447, 467, 526, 527, 550, 555, 570, 571, 584, 586, 684, 684, 701, 704]}, "(0, 0, ζ)": {"ζ = 0": [0, 0, 0, 87, 90, 98, 115, 120, 127, 137, 142, 143, 149, 151, 154, 162, 164, 174, 176, 178, 185, 229, 233, 237, 249, 251, 251, 265, 281, 281, 293, 297, 302, 312, 321, 342, 354, 358, 361, 382, 392, 398, 403, 406, 411, 435, 436, 468, 545, 547, 552, 555, 558, 568, 575, 587, 660, 678, 691, 715], "ζ = 1/4*": [36, 36, 65, 83, 87, 101, 117, 121, 123, 134, 138, 141, 147, 152, 158, 161, 166, 174, 177, 181, 201, 219, 219, 242, 249, 250, 252, 265, 273, 280, 293, 299, 300, 304, 329, 339, 351, 354, 367, 380, 391, 393, 404, 409, 415, 433, 443, 465, 547, 547, 553, 557, 558, 567, 575, 582, 668, 679, 697, 715], "ζ = 1/2": [64, 64, 67, 67, 111, 111, 118, 118, 123, 123, 133, 133, 144, 144, 160, 160, 177, 177, 186, 186, 201, 201, 232, 232, 249, 249, 255, 255, 275, 275, 296, 296, 300, 300, 336, 336, 351, 351, 375, 375, 391, 391, 406, 406, 426, 426, 455, 455, 548, 548, 556, 556, 562, 562, 576, 576, 677, 677, 708, 708]}}, "density_of_states": {"bin_width_cm-1": 40, "percent_of_modes": [0, 3, 11, 8, 12, 8, 7, 8, 7, 9, 4, 4, 0, 6, 7, 0, 1, 5]}, "mean_frequency_cm-1": 317, "mean_frequency_by_element_cm-1": {"Sr": 139, "La": 122, "Ni": 224, "Ru": 270, "O": 402}, "debye_temperature_of_the_mean_frequency_K": 607, "widest_gap_cm-1": 67, "branch_groups": [{"branches": 48, "range_cm-1": [0, 479], "kinetic_energy_percent": {"O": 52, "Sr": 12, "La": 12, "Ni": 12, "Ru": 11}}, {"branches": 8, "range_cm-1": [517, 589], "kinetic_energy_percent": {"O": 92}}, {"branches": 4, "range_cm-1": [656, 716], "kinetic_energy_percent": {"O": 95}}], "zero_point_energy_meV_per_atom": 58.9, "vibrational_free_energy_meV_per_atom": {"50 K": 59, "100 K": 57, "200 K": 46, "298 K": 28, "600 K": -66, "1000 K": -248}, "vibrational_entropy_J_per_K_mol_atoms": {"50 K": 1.4, "100 K": 5.6, "200 K": 14.4, "298 K": 21.7, "600 K": 37.1, "1000 K": 49.4}, "isochoric_heat_capacity_J_per_K_mol_atoms": {"50 K": 3.4, "100 K": 9.0, "200 K": 16.5, "298 K": 20.1, "600 K": 23.5, "1000 K": 24.4}, "isochoric_specific_heat_at_298_K_J_per_g_K": 0.416, "mean_on_site_force_constant_N_per_m": {"Sr": 118, "La": 158, "Ni": 190, "Ru": 571, "O": 177}, "rms_displacement_along_one_axis_at_298_K_Å": {"Sr": 0.081, "La": 0.077, "Ni": 0.064, "Ru": 0.056, "O": 0.085}, "rms_displacement_along_one_axis_at_0_K_Å": {"Sr": 0.04, "La": 0.035, "Ni": 0.038, "Ru": 0.029, "O": 0.058}, "rms_displacement_by_axis_at_298_K_Å": {"Sr": {"a": 0.08, "b": 0.083, "c": 0.078}, "La": {"a": 0.076, "b": 0.079, "c": 0.074}, "Ni": {"a": 0.065, "b": 0.065, "c": 0.063}, "Ru": {"a": 0.055, "b": 0.056, "c": 0.055}, "O": {"a": 0.083, "b": 0.087, "c": 0.084}}}, "structure": {"cell": {"a": 5.558, "b": 5.57, "c": 9.639, "beta": 125.3}, "sites": [["Sr", "2a", 0, 0.2232, 0], ["La", "2a", 0.488, 0.2863, 0.4989], ["Ni", "2a", 0.2438, 0.2465, 0.7498], ["Ru", "2a", 0.7447, 0.2473, 0.2499], ["O", "2a", 0.0657, 0.044, 0.2889], ["O", "2a", 0.4433, 0.4654, 0.2195], ["O", "2a", 0.5051, 0.0336, 0.7123], ["O", "2a", 0.56, 0.2624, 0.0064], ["O", "2a", 0.9174, 0.2407, 0.494], ["O", "2a", 0.9932, 0.478, 0.7823]], "relaxed_in": "r²SCAN+U (U = 2.4 eV on Ni)", "starting_structure": "a calculated one from the Materials Project"}, "ground_state": {"method": "r²SCAN+U", "program": "dft", "energy_above_hull_meV_per_atom": 0, "magnetic_order": "antiferromagnetic"}, "notes_on_the_results": {"notes": ["The zone's boundary is listed only where a wave doubles the cell. The softest mode there has 44% of its kinetic energy on La, 20% on Sr, 14% on O and 14% on Ru. La moves furthest.", "The forces are those of its calculated antiferromagnetic order at 0 K.", "The remaining notes are on the crystal's structure and ground state.", "The crystal has moments on Ru, which has no U, and in our tests on such compounds the gap in r²SCAN+U was typically a third of HSE06's.", "The ground state leaves out spin–orbit coupling, which is strong on Ru, and can change or remove the moments, and with them the order and any gap."]}, "run_times": {"this_property": ["r²SCAN+U single point, 271 runs (spin-polarised): from 43 s (40 atoms, 64 k-points) to 8.6 min (80 atoms, 32 k-points) on 16 vCPUs, summing to 13 h.", "PBEsol+U single point (40 atoms, 16 k-points, spin-polarised): 44 s on 4 vCPUs (Intel Xeon).", "PBEsol+U single point (40 atoms, 90 k-points, spin-polarised): 66 s on 16 vCPUs (Intel Xeon).", "PBEsol+U relaxation (40 atoms, 16 k-points, spin-polarised, 6 steps): 35 s on 16 vCPUs (Intel Xeon).", "PBEsol+U single point with band energies, 3 runs (40 atoms, 90 k-points, spin-polarised): from 68 s (bands at 75 k-points) to 96 s (bands at 33 k-points) on 16 vCPUs, summing to 4.3 min.", "PBEsol+U DFPT permittivity and Born charges with their ground state (40 atoms, 48 k-points, further k-points of its own for the field's response, spin-polarised): 4.3 min on 16 vCPUs (Intel Xeon).", "phonopy, phonon spectrum and thermal properties from given force constants (20 atoms): 7 s on 4 vCPUs (AMD EPYC).", "phonopy, phonon density of states from given force constants (20 atoms): 3 s on 4 vCPUs (AMD EPYC).", "phonopy, phonon dispersion from given force constants (20 atoms): 2 s on 4 vCPUs (AMD EPYC).", "Together these used 211 vCPU-hours."]}}